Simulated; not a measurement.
{"formula": "Sr2Au6GeSi", "space_group": "Pmmn", "property": "Mössbauer parameters", "of": {"nucleus": "197Au"}, "method": {"name": "r²SCAN", "program": "dft", "known_error": "Those of linear gold(I) were 11 to 38% too small, and those of square-planar gold(III) up to 1.9 mm/s off, most of all where the measured one is near zero."}, "notes": ["Spin–orbit coupling is left out, which can move the gradients at and beside Au. In our tests it moved some heavy elements' by next to nothing, and Bi's in Bi₂Se₃ by over half.", "The line was fitted to shifts from −1.47 to +2.45 mm/s, so one outside that range may be further off."], "values": {"sites": {"Au1": {"isomer_shift_mm_per_s": null, "quadrupole_splitting_mm_per_s": -3.63, "Vzz_1e21_V_per_m2": -32.9, "asymmetry": 0.51, "Vzz_axis": "at 17° to its shortest bond (to Si)"}, "Au2": {"isomer_shift_mm_per_s": null, "quadrupole_splitting_mm_per_s": -2.74, "Vzz_1e21_V_per_m2": -25.1, "asymmetry": 0.41, "Vzz_axis": "towards a neighbouring Si"}, "Au3": {"isomer_shift_mm_per_s": null, "quadrupole_splitting_mm_per_s": -2.94, "Vzz_1e21_V_per_m2": -26.7, "asymmetry": 0.48, "Vzz_axis": "towards a neighbouring Ge"}}}, "structure": {"origin_choice": 2, "cell": {"a": 6.942, "b": 9.17, "c": 7.06}, "sites": [["Sr", "4e", 0.25, 0.5102, 0.2379], ["Au", "4e", 0.25, 0.5002, 0.7358], ["Au", "4f", 0.0511, 0.25, 0.5575], ["Au", "4f", 0.5471, 0.25, 0.092], ["Ge", "2a", 0.25, 0.25, 0.8975], ["Si", "2b", 0.25, 0.75, 0.6002]], "relaxed_in": "r²SCAN", "starting_structure": "a calculated one from the Alexandria database"}, "ground_state": {"method": "r²SCAN", "program": "dft", "energy_above_hull_meV_per_atom": 33, "magnetic_order": "none"}, "notes_on_the_results": {"notes": ["The parameters are for atoms at rest. Velocities are for the γ ray of 77.3 keV. The splitting has the sign of eQVzz, for the ground level's tabulated quadrupole moment Q of +547 mb (Stone, IAEA, INDC(NDS)-0833, 2021). A site's number counts its element's sites in the structure's order.", "At Au1 the isomer shift comes out as +3.49 mm/s.", "At Au2 the isomer shift comes out as +4.22 mm/s.", "At Au3 the isomer shift comes out as +4.18 mm/s.", "By Löwdin's projections in the DFT code, Au1's d orbitals hold 9.67 electrons, and dxy + dx²−y² − (dxz + dyz)/2 − dz² is +0.12, with z along the axis of Vzz; Au2's d orbitals hold 9.66 electrons, and dxy + dx²−y² − (dxz + dyz)/2 − dz² is +0.12, with z along the axis of Vzz; Au3's d orbitals hold 9.66 electrons, and dxy + dx²−y² − (dxz + dyz)/2 − dz² is +0.11, with z along the axis of Vzz. These counts move charge from anions to cations, so they compare only between sites with like neighbours, and to about 0.03 electron. A positive imbalance makes Vzz more positive, but uneven p orbitals, which aren't counted, often outweigh it.", "The isomer shift is against a source in Pt, from the density at the nucleus by a straight line that is fitted to the measured shifts of 12 sites. It misses those by nearly a fifth of their range, so the shift isn't given as a value."]}, "run_times": {"this_property": ["r²SCAN single point with electric field gradients (20 atoms, 420 k-points): 1.9 min on 4 vCPUs (Intel Xeon).", "r²SCAN single point with electric field gradients on a coarser k-mesh as a check (20 atoms, 200 k-points): 65 s on 4 vCPUs (Intel Xeon).", "r²SCAN single point (20 atoms, 200 k-points): 36 s on 16 vCPUs (Intel Xeon).", "Together these used 21 vCPU-minutes."]}}